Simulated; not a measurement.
{"formula": "Cr2O3", "space_group": "R-3c", "property": "the electronic and static permittivities, Born charges and optical vibrations at Γ", "method": {"name": "the dielectric response, starting from the crystal as relaxed in B3LYP", "program": "our DFT code", "run_in": "B3LYP", "as_run": ["Our DFT code calculated the response to a field and the vibrations at Γ by perturbation theory in B3LYP, for the relaxed crystal, in its magnetic order. The force constants come from a coarser k-mesh than usual, on which soft polar vibrations come out too soft."], "by_quantity": ["birefringence: B3LYP, of the electrons alone, at long wavelengths; in size", "refractive index: B3LYP, of the electrons alone, at long wavelengths"], "in_general": "Perturbation theory gives the electronic permittivity and, except in most magnets, the Born charges. Where it can't take the ground state's functional, another stands in. Harmonic vibrations give the ions' part. Against measurements, r²SCAN's electronic permittivity was typically 5% off (HSE06's 2%), at worst 31% high or 66% low, and the top frequency 3%. Across 120 crystals, r²SCAN's static permittivity was typically 4% off below 20, and 21% above. Our DFT code gives the electrons' response and force constants. A repeat uses VASP. Our own scripts take slopes where runs give only forces or Berry phases, impose symmetry and sum rules, find the modes, and apply Gonze and Lee's formulas."}, "notes": ["Our DFT code calculated the response to a field and the vibrations at Γ by perturbation theory in B3LYP, for the relaxed crystal, in its magnetic order. The force constants come from a coarser k-mesh than usual, on which soft polar vibrations come out too soft."], "values": {"electronic_permittivity": 5.47, "static_permittivity": 11.1, "refractive_index": 2.34, "birefringence": 0.041, "lowest_optical_vibration_at_Γ_in_cm⁻¹": 253, "highest_vibration_at_Γ_without_the_longitudinal_shift_in_cm⁻¹": 679, "highest_vibration_at_Γ_with_the_longitudinal_shift_in_cm⁻¹": 729}, "structure": {"cell": {"a": 4.991, "c": 13.712}, "sites": [["Cr", "12c", 0, 0, 0.1525], ["O", "18e", 0.3055, 0, 0.25]], "relaxed_in": "B3LYP", "starting_structure": "a measured one from the Crystallography Open Database"}, "notes_on_the_results": {"notes": ["Electronic permittivity ε∞, with the ions held: 5.41 in the plane of a and b and 5.60 along c, with a mean of 5.47. Well below the gap and above the vibrations, the mean gives a refractive index of 2.340, and the birefringence is 0.041, with the higher index for a field along c.", "Born charges in e, as means over directions: Cr +3.28, O −2.18 (principal values −2.95, −2.46 and −1.15).", "Static permittivity, with the ions free and the cell held: 10.5 in the plane of a and b and 12.4 along c, with a mean of 11.1. Of the 5.63 that the ions add to the mean, 2.86 comes from the vibration at 510 cm⁻¹ (kinetic energy 77% O and 23% Cr), 1.62 from that at 501 cm⁻¹ (85% O and 15% Cr) and 0.64 from that at 410 cm⁻¹ (83% O and 17% Cr). The polar vibrations' mean frequency, weighted by what each adds and taken over inverse squares, is 496 cm⁻¹.", "Optical vibrations at Γ, without the longitudinal shift, run from 253 to 679 cm⁻¹, and number 27. The lowest one's kinetic energy is 98% Cr, and the highest one's 100% O. With the field that a long polar wave brings, the highest frequency in any direction is 729 cm⁻¹, and that vibration's kinetic energy is 71% O and 29% Cr."]}, "run_times": {"this_calculation": ["Our DFT code, B3LYP DFPT Γ-point phonons with their ground state (10 atoms, 50 k-points, spin-polarised): 21 min on 16 vCPUs (Intel Xeon).", "Our DFT code, B3LYP single point (10 atoms, 50 k-points, spin-polarised): 23 s on 16 vCPUs (Intel Xeon).", "Our DFT code, B3LYP DFPT permittivity and Born charges with their ground state (10 atoms, 50 k-points, spin-polarised): 1.9 min on 16 vCPUs (Intel Xeon).", "Together these used 6.1 vCPU-hours."]}}